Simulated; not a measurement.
{"formula": "C5H7N5O2S", "space_group": "P2_1/c", "property": "spin–orbit splittings at the band edges", "method": {"name": "r²SCAN with spin–orbit coupling", "program": "dft", "known_error": "In our tests on 11 semiconductors with no atom heavier than tellurium, r²SCAN's split-off energies were typically 5% under the measured ones (in Carrier and Wei, arXiv:cond-mat/0403409), while its gaps are usually too narrow, and its spin splittings have had only one test against measurement (Sakano et al., arXiv:1205.3005)."}, "notes": ["The bands, and so the gap, were made self-consistent with spin–orbit coupling, with no atom moved.", "The crystal has an inversion, which with time reversal keeps every level twofold, so no band's spins are split.", "Coordinates of k are in the reciprocal axes of the conventional cell.", "The remaining notes are on the crystal's structure and ground state.", "In a crystal of molecules, the gap in r²SCAN+rVV10 was typically 35 to 45% narrower than by G₀W₀ in our tests."], "structure": {"cell": {"a": 7.983, "b": 9.938, "c": 10.564, "beta": 100.34}, "sites": [["C", "4e", 0.0351, 0.0322, 0.2325], ["C", "4e", 0.0773, 0.0596, 0.8277], ["C", "4e", 0.1579, 0.607, 0.607], ["C", "4e", 0.2264, 0.7133, 0.9583], ["C", "4e", 0.291, 0.6672, 0.5428], ["H", "4e", 0.0272, 0.1124, 0.3], ["H", "4e", 0.1274, 0.743, 0.878], ["H", "4e", 0.1732, 0.6364, 0.0128], ["H", "4e", 0.2097, 0.0708, 0.821], ["H", "4e", 0.3318, 0.6691, 0.9196], ["H", "4e", 0.3416, 0.5894, 0.4864], ["H", "4e", 0.399, 0.6972, 0.6159], ["O", "4e", 0.3387, 0.1815, 0.3296], ["O", "4e", 0.4928, 0.5085, 0.2647], ["N", "4e", 0.0008, 0.1445, 0.9042], ["N", "4e", 0.1882, 0.0015, 0.1922], ["N", "4e", 0.1987, 0.1185, 0.5637], ["N", "4e", 0.2743, 0.2135, 0.5828], ["N", "4e", 0.3662, 0.1842, 0.0927], ["S", "4e", 0.3636, 0.0949, 0.2268]], "relaxed_in": "r²SCAN+rVV10", "starting_structure": "a measured one from the Crystallography Open Database"}, "values": {"r²SCAN_gap_without_the_coupling_eV": 3.15, "r²SCAN_gap_with_the_coupling_eV": 3.15, "valence_top_at": "zone-boundary point k = (0.5, 0, 0)", "conduction_bottom_at": "near k = (0, 0.42, 0)", "valence_spin_splitting_meV": 0, "valence_spin_splitting_coefficient_α_eV_Å": 0, "conduction_spin_splitting_meV": 0, "conduction_spin_splitting_coefficient_α_eV_Å": 0}, "ground_state": {"method": "r²SCAN+rVV10", "program": "dft", "energy_above_hull_meV_per_atom": 360, "magnetic_order": "none"}, "notes_on_the_results": {"notes": ["Without the coupling, neither edge is a threefold level that lies clear of the other bands, so no split-off energy is given."]}, "run_times": {"this_property": ["r²SCAN single point, 2 runs (80 atoms): 11 s (12 k-points) and 30 s (54 k-points) on 16 vCPUs (Intel Xeon).", "r²SCAN single point with band energies, 2 runs (80 atoms, 12 k-points): 55 s (bands at 35 k-points) and 97 s (bands at 61 k-points) on 16 vCPUs.", "r²SCAN+SOC single point with band energies (80 atoms, 12 k-points, with a search for the band edges over many further k-points): 77 s on 16 vCPUs (Intel Xeon).", "Together these used 72 vCPU-minutes."]}}